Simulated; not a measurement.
{"formula": "BaAgGaF6", "space_group": "P312", "property": "dielectric response", "method": {"name": "r²SCAN perturbation theory, at 0 K", "program": "dft"}, "notes": ["The indices and the reflectance, at normal incidence, hold well below the gap and above the vibrations, and the polarisability is by Clausius and Mossotti's relation. A single permittivity is a mean over directions, and the single index and the reflectance follow from the mean electronic permittivity. The principal indices are listed lowest first, and the birefringence is their spread.", "Tensors have x along a and y in the plane of a and b, and a Born tensor is that of the atom at its site's listed position, with a row for each direction of the field.", "The listed frequencies are harmonic, at Γ and transverse, with each degenerate set given once, and a negative one is imaginary. Stability away from Γ wasn't calculated.", "The remaining notes are on the crystal's structure and ground state.", "r²SCAN puts Cu's and Ag's filled d levels too high, so such a compound's gap is typically 1 to 2 eV too narrow, and can close."], "caution": "Some of these results are doubtful; see the notes after them.", "structure": {"cell": {"a": 5.794, "c": 5.236}, "sites": [["Ag", "1a", 0, 0, 0], ["Ba", "1d", "1/3", "2/3", 0.5], ["Ga", "1e", "2/3", "1/3", 0], ["F", "6l", 0.4003, 0.0627, 0.7918]], "relaxed_in": "r²SCAN", "starting_structure": "a calculated one from the Alexandria database"}, "values": {"static_permittivity": null, "electronic_permittivity": 2.23, "ionic_permittivity": null, "refractive_index": 1.49, "principal_refractive_indices": [1.473, 1.504, 1.504], "birefringence": 0.031, "reflectance_below_the_gap": 0.039, "electronic_polarisability_Å3_per_formula_unit": 10.6, "static_permittivity_tensor": null, "electronic_permittivity_tensor": [[2.26, 0, 0], [0, 2.26, 0], [0, 0, 2.17]], "born_charges_e": [{"site": "Ag", "mean": 1.26, "tensor": [[1.46, 0, 0], [0, 1.46, 0], [0, 0, 0.86]]}, {"site": "Ba", "mean": 2.66, "tensor": [[2.58, 0, 0], [0, 2.58, 0], [0, 0, 2.8]]}, {"site": "Ga", "mean": 3.01, "tensor": [[3.16, 0, 0], [0, 3.16, 0], [0, 0, 2.72]]}, {"site": "F", "mean": -1.16, "tensor": [[-1.12, -0.11, 0.07], [-0.11, -1.28, -0.42], [0.11, -0.42, -1.06]]}], "infrared_active_frequencies_cm-1": [-45, 68, 74, 100, 161, 186, 196, 261, 277, 299, 357, 455, 464], "permittivity_that_each_adds": null, "other_optical_frequencies_cm-1": [223, 321, 529], "highest_polar_longitudinal_frequency_cm-1": 522}, "ground_state": {"method": "r²SCAN", "program": "dft", "energy_above_hull_meV_per_atom": 51, "magnetic_order": "none"}, "notes_on_the_results": {"notes": ["The static permittivity is too unsure to count as a result. A vibration at Γ is imaginary, at 45i cm⁻¹, so in r²SCAN the crystal would distort, unless zero-point motion or heat holds it. The ions' response holds only at a minimum. Moving the atoms along the vibration at 45i cm⁻¹ would lower the space group to P3. From the electrons and the real vibrations alone, the static permittivity would be 7.25 in the plane of a and b and 5.40 along c, with a mean of 6.63. That leaves out a polar vibration that came out imaginary or at zero, so a real crystal's value may be far higher for a field along that vibration's dipole.", "The lowest optical vibration's kinetic energy is 58% F, 25% Ag and 11% Ga, and the highest one's 100% F."], "on_the_method": {"known_error": "In our tests against measurements, in r²SCAN, electronic permittivities under 5, in transition metals' compounds, were typically 10% off (4 crystals)."}}, "run_times": {"this_property": ["r²SCAN DFPT Γ-point phonons, permittivity and Born charges with their ground state (9 atoms, 80 k-points, further k-points of its own for the field's response): 24 s on 16 vCPUs (AMD EPYC)."]}}